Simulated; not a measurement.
{"formula": "NbO2", "space_group": "P2_1/c", "property": "magnetic moments under pressure", "method": {"name": "r²SCAN, from cells of slightly less and more volume with the shape and atoms relaxed, at 0 K", "program": "dft", "known_error": "In our tests of r²SCAN on three strongly magnetic metals, the net moment's fall with pressure was within 12% of the measured one in two of them, but three times too small in YFe₂, and in 29 crystals whose d ln m/d ln V was 1 or more, another meta-GGA found no magnetic order in half, and typically differed by a factor of two in the rest."}, "notes": ["The remaining notes are on the crystal's structure and ground state.", "Without a U, r²SCAN can turn an insulating oxide or halide with moments into a metal.", "r²SCAN can give a metal moments that are too large, or that the real one lacks, and can choose the wrong order."], "structure": {"cell": {"a": 5.025, "b": 4.988, "c": 5.328, "beta": 102.84}, "sites": [["Nb", "4e", 0.2156, 0.0543, 0.2933], ["O", "4e", 0.0677, 0.7477, 0.0201], ["O", "4e", 0.4397, 0.1816, 0.6401]], "relaxed_in": "r²SCAN", "starting_structure": "a calculated one from the Alexandria database"}, "values": {"log_moment_slope_with_log_volume": 2.7, "hydrostatic_bulk_modulus_GPa": 228}, "measured": ["Measured on NbO2 (distorted rutile (alpha), I41/a): bulk modulus 236 GPa (single crystal, ultrasonic measurements).", "Measured on NbO2 (phase not stated): bulk modulus 236 GPa (298 K, adiabatic).", "Measured on NbO2 (I41/a): bulk modulus 235 GPa."], "ground_state": {"method": "r²SCAN", "program": "dft", "energy_above_hull_meV_per_atom": 53, "magnetic_order": "antiferromagnetic"}, "notes_on_the_results": {"notes": ["With 2% less and more volume (steps of 0.02 in ln V), and the shape and atoms relaxed, in the same magnetic order, the pressure changes by +4.74 and −4.38 GPa, which is a bulk modulus of 228 GPa. Each 1% of volume changes a by 0.35%, b by 0.38% and c by 0.24%, and the angles too.", "The integral of the spin density's size, which is 0.23 μB per atom, changes by −5.69% when squeezed and by +5.12% when stretched, so d ln m/d ln V is 2.70.", "The remaining notes are on the crystal's structure and ground state.", "The crystal lies 53 meV per atom above another structure of this formula, one from the Materials Project in space group I4_1/a."]}, "run_times": {"this_property": ["r²SCAN relaxation in a fixed cell, 7 runs (12 atoms, 672 k-points, spin-polarised): from 39 s (2 steps) to 82 s (5 steps) on 16 vCPUs (AMD EPYC), summing to 7.3 min."]}}